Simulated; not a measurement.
{"formula": "TaNb14Fe", "space_group": "P4/mmm", "property": "relaxed structure and formation energy", "method": {"name": "r²SCAN", "program": "dft", "known_error": "On magnetic metals in our tests, it missed measured formation enthalpies by 0.08 eV per atom and volumes by 2% on average. Its competing phases and elements may have used any of our builds. Put on one zero, their energies agreed within 0.13 meV per atom in nine of ten, but about one magnetic run in fifty ended in another state."}, "notes": ["A learned potential took the relaxation's first steps, and DFT finished it. No distortion of lower symmetry was looked for, except any that an order of spins or orbitals brings, so the crystal may be unstable against one.", "The values with spin–orbit coupling rest on a further run, with no atom moved and the spins started along c. All the others leave it out.", "The hull is built from a list of measured and predicted phases of these elements, in the same method. Most of those were relaxed by a learned potential and then loosely by DFT, which in a few left the potential's cell as it was.", "In our tests the cohesive energies of 22 transition metals missed by 0.4 eV per atom on average, and a compound carries its elements' errors in proportion.", "The states at the Fermi level are averaged over about 0.1 eV.", "A label such as Nb1 counts that element's sites, in the structure's order.", "The formation energy is relative to bcc Ta, bcc Nb and ferromagnetic bcc Fe.", "Our list of phases has no other structure of this formula, so none was compared.", "r²SCAN puts the magnetic metals Cr, Fe and Co too low in energy beside many of their compounds, so one that has been made can seem unstable, most of all where that element is among its competing phases. In our tests, the formation energies of CoSb, Co₂P, Zr₂Co, HfCo₂, FeGe, FeSi and Cr₃Si lay about 0.1 to 0.2 eV per atom above measured ones, but those of Pt's alloys with Cr or Fe (CrPt₃, FePt, FePt₃ and Fe₃Pt) lay about as far below.", "r²SCAN can give a metal moments that are too large, or that the real one lacks, and can choose the wrong order."], "structure": {"cell": {"a": 6.559, "c": 6.554}, "sites": [["Ta", "1a", 0, 0, 0], ["Nb", "1b", 0, 0, 0.5], ["Nb", "1d", 0.5, 0.5, 0.5], ["Nb", "2e", 0, 0.5, 0.5], ["Nb", "2f", 0, 0.5, 0], ["Nb", "8r", 0.253, 0.253, 0.2475], ["Fe", "1c", 0.5, 0.5, 0]], "relaxed_in": "r²SCAN", "before_relaxation": {"source": "a calculated one from the Alexandria database", "space_group": "P4/mmm", "cell": {"a": 6.585, "c": 6.579}, "sites": [["Ta", "1a", 0, 0, 0], ["Nb", "1b", 0, 0, 0.5], ["Nb", "1d", 0.5, 0.5, 0.5], ["Nb", "2e", 0, 0.5, 0.5], ["Nb", "2f", 0, 0.5, 0], ["Nb", "8r", 0.2536, 0.2536, 0.2465], ["Fe", "1c", 0.5, 0.5, 0]]}}, "values": {"formation_energy_eV_per_atom": 0.02, "energy_above_hull_meV_per_atom": 31, "cohesive_energy_eV_per_atom": 6.4, "band_gap_eV": 0.0, "states_at_fermi_level_per_eV_per_atom": 1.17, "unenhanced_sommerfeld_coefficient_mJ_per_K2_per_mol_of_atoms": 2.75, "density_g_per_cm3": 9.06, "volume_Å3_per_atom": 17.62, "magnetic_order": "ferromagnetic", "kind_of_order_is_decided_in_this_method": true, "net_moment_μB_per_formula_unit": 1.02, "formation_energy_with_spin_orbit_eV_per_atom": 0.019, "band_gap_with_spin_orbit_eV": 0.0, "states_at_fermi_level_with_spin_orbit_per_eV_per_atom": 1.18, "dimensions_of_bonding": 3, "is_polar": false, "nearest_neighbours_Å": {"Nb–Fe": 2.81, "Nb–Nb": 2.83, "Ta–Nb": 2.85}, "neighbours": {"Ta": "14 Nb (8 at 2.85 and 6 at 3.28 Å)", "Nb1": "12 Nb (8 at 2.87 and 4 at 3.28 Å) and 2 Ta at 3.28 Å", "Nb2": "12 Nb (8 at 2.83 and 4 at 3.28 Å) and 2 Fe at 3.28 Å", "Nb3": "14 Nb (8 at 2.85 and 6 at 3.28 Å)", "Nb4": "10 Nb (8 at 2.83 and 2 at 3.28 Å), 2 Ta at 3.28 Å and 2 Fe at 3.28 Å", "Nb5": "1 Fe at 2.81 Å, 12 Nb (6 at 2.83 to 2.87 and 6 at 3.24 to 3.32 Å) and 1 Ta at 2.85 Å", "Fe": "14 Nb (8 at 2.81 and 6 at 3.28 Å)"}, "lowest_mixture_of_other_formulas": [{"formula": "Nb", "share_of_atoms": 0.875}, {"formula": "Ta7Fe6", "space_group": "R-3m", "share_of_atoms": 0.062, "formation_energy_eV_per_atom": -0.089, "structure_is_from": "the Materials Project"}, {"formula": "Ta6Fe7", "space_group": "R-3m", "share_of_atoms": 0.062, "formation_energy_eV_per_atom": -0.094, "structure_is_from": "the Materials Project"}], "energy_above_that_mixture_meV_per_atom": 31}, "notes_on_the_results": {"notes": ["The relaxed crystal is itself among the listed phases, one from Alexandria."]}, "run_times": {"relaxation_and_ground_state": ["The learned potential PET-OMat, first guess at the structure, which DFT may not use (16 atoms): 7 s on 4 vCPUs (AMD EPYC).", "r²SCAN single point, 5 runs (16 atoms): from 23 s (150 k-points, light settings) to 50 s (128 k-points, spin-polarised, light settings) on 4 vCPUs (Intel Xeon), summing to 3.3 min.", "r²SCAN single point, 15 runs (spin-polarised): from 15 s (16 atoms, 180 k-points, light settings) to 5.1 min (32 atoms, 392 k-points) on 16 vCPUs, summing to 21 min.", "r²SCAN relaxation, 3 runs (spin-polarised, 4 steps): from 46 s (16 atoms, 128 k-points) to 5.8 min (64 atoms, 32 k-points) on 16 vCPUs, summing to 9.0 min.", "r²SCAN single point with band energies (16 atoms, 768 k-points, bands at 98 k-points, spin-polarised): 1.9 min on 16 vCPUs (Intel Xeon).", "r²SCAN single point with density of states (16 atoms, 5×5×5 k-mesh, 10×10×10 k-mesh for the density of states, spin-polarised): 45 s on 16 vCPUs (Intel Xeon).", "r²SCAN+SOC single point with density of states (16 atoms, 5×5×5 k-mesh, 10×10×10 k-mesh for the density of states): 59 s on 16 vCPUs (AMD EPYC).", "Together these used 9.3 vCPU-hours."]}}